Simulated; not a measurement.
{"formula": "Mo2MnB2", "space_group": "Immm", "property": "plasma frequency and Fermi velocity", "method": {"name": "r²SCAN", "program": "The DFT code and BoltzTraP2 26.3.1", "known_error": "In our tests on 28 metals, its plasma frequencies missed the measured ones by 13% in the median and were mostly too high, most of all in the magnets Fe and FeSn, at 1.7 and 2.6 times the measured."}, "notes": ["BoltzTraP2 interpolated the bands from 677 irreducible k-points. The sums over the Fermi surface are at 300 K, without spin–orbit coupling. The plasma frequency is Drude's, unscreened. All electrons are taken to have one mean free path λ, which isn't calculated. Correlations that make electrons heavier are left out.", "These are the figures of the magnetic order that is given, and can change much with that order.", "The remaining notes are on the crystal's structure and ground state.", "r²SCAN can give a metal moments that are too large, or that the real one lacks, and can choose the wrong order."], "caution": "The crystal's structure or ground state is in some doubt; see the notes after the results.", "structure": {"cell": {"a": 3.165, "b": 4.711, "c": 7.081}, "sites": [["Mo", "4i", 0, 0, 0.2966], ["Mn", "2b", 0, 0.5, 0.5], ["B", "4g", 0, 0.3074, 0]], "relaxed_in": "r²SCAN", "starting_structure": "a calculated one from the Open Quantum Materials Database"}, "values": {"plasma_frequency_eV": 4.55, "rms_fermi_velocity_1e5_m_per_s": 4.23, "resistivity_times_mean_free_path_1e-16_ohm_m2": 10.9, "lowest_plasma_frequency_eV": 4.43, "highest_plasma_frequency_eV": 4.75, "resistivity_times_mean_free_path_along_best_axis_1e-16_ohm_m2": 9.93, "resistivity_times_mean_free_path_along_worst_axis_1e-16_ohm_m2": 11.6, "spin_polarisation_of_current_percent": -25}, "ground_state": {"method": "r²SCAN", "program": "dft", "energy_above_hull_meV_per_atom": 70, "magnetic_order": "ferromagnetic"}, "notes_on_the_results": {"notes": ["The plasma frequency is 4.75 eV along b, 4.47 along c and 4.43 along a, with a root mean square of 4.55.", "The resistivity times λ is 9.93 × 10⁻¹⁶ Ω m² along b, 11.4 along c and 11.6 along a, with a harmonic mean of 10.9.", "The mean plasma frequency is 2.79 eV for the majority spin and 3.59 eV for the minority spin, which add in squares. In these sums the two spins have 0.21 and 0.25 states per eV and atom, with root-mean-square velocities of 3.84 and 4.53 × 10⁵ m/s. With one relaxation time, the current's spin polarisation is 25%, in favour of the minority spin.", "The remaining notes are on the crystal's structure and ground state.", "The crystal lies 70 meV per atom above another structure of this formula, one from the Materials Project in space group P4/mbm."]}, "run_times": {"this_property": ["r²SCAN single point with band energies, 3 runs (5 atoms, 2,048 k-points, spin-polarised): from 10 s (bands at 244 k-points) to 13 s (bands at 677 k-points) on 16 vCPUs (AMD EPYC), summing to 34 s.", "BoltzTraP2, band interpolation and Boltzmann transport, 2 runs (5 atoms, 8 bands): 11 s (244 irreducible k-points) and 11 s (677 irreducible k-points) on 4 vCPUs (AMD EPYC).", "Together these used 11 vCPU-minutes."]}}